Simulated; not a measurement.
{"formula": "Ca3Ag2In4", "space_group": "C2/m", "property": "relaxed structure and formation energy", "method": {"name": "r²SCAN", "program": "dft", "known_error": "On alloys and other crystals with few anions or none in our tests, it missed measured formation enthalpies by 0.05 eV per atom and volumes by 1.5% on average. Its competing phases and elements may have used any of our builds. Put on one zero, their energies agreed within 0.13 meV per atom in nine of ten, but about one magnetic run in fifty ended in another state."}, "notes": ["A learned potential took the relaxation's first steps, and DFT finished it. No distortion of lower symmetry was looked for, except any that an order of spins or orbitals brings, so the crystal may be unstable against one.", "The hull is built from a list of measured and predicted phases of these elements, in the same method. Most of those were relaxed by a learned potential and then loosely by DFT, which in a few left the potential's cell as it was.", "In our tests the cohesive energies of 22 transition metals missed by 0.4 eV per atom on average, and a compound carries its elements' errors in proportion.", "The states at the Fermi level are averaged over about 0.1 eV.", "A label such as Ca1 counts that element's sites, in the structure's order.", "The formation energy is relative to fcc Ca, fcc Ag and tetragonal In.", "Our list of phases has no other structure of this formula, so none was compared."], "values": {"formation_energy_eV_per_atom": -0.499, "energy_above_hull_meV_per_atom": 2, "cohesive_energy_eV_per_atom": 2.9, "band_gap_eV": 0.0, "states_at_fermi_level_per_eV_per_atom": 0.38, "unenhanced_sommerfeld_coefficient_mJ_per_K2_per_mol_of_atoms": 0.89, "density_g_per_cm3": 5.74, "volume_Å3_per_atom": 25.55, "magnetic_order": "none", "dimensions_of_bonding": 3, "is_polar": false, "nearest_neighbours_Å": {"Ag–In": 2.8, "Ca–In": 3.24, "Ca–Ag": 3.25}, "neighbours": {"Ca1": "8 In (2 at 3.24, 2 at 3.35 and 4 at 3.45 Å), 4 Ag at 3.27 Å and 2 Ca at 3.73 Å", "Ca2": "4 Ag (1 at 3.25, 2 at 3.37 and 1 at 3.53 Å), 8 In at 3.32 to 3.84 Å and 2 Ca at 3.73 and 3.80 Å", "Ag": "3 In (2 at 2.80 and 1 at 2.82 Å) and 6 Ca at 3.25 to 3.53 Å", "In1": "2 Ag at 2.80 Å, 2 In at 2.88 and 3.16 Å and 6 Ca at 3.24 to 3.46 Å", "In2": "1 Ag at 2.82 Å, 3 In (2 at 2.92 and 1 at 3.16 Å) and 6 Ca at 3.35 to 3.84 Å [1 more Ag at 3.73 Å]"}, "lowest_mixture_of_other_formulas": [{"formula": "CaAgIn", "space_group": "Pnma", "share_of_atoms": 0.667, "formation_energy_eV_per_atom": -0.455, "structure_is_by_analogy": true}, {"formula": "CaIn2", "space_group": "P6_3/mmc", "share_of_atoms": 0.333, "formation_energy_eV_per_atom": -0.594, "structure_is_from": "the Materials Project"}], "energy_above_that_mixture_meV_per_atom": 2}, "structure": {"cell": {"a": 11.287, "b": 4.837, "c": 9.3, "beta": 115.08}, "sites": [["Ca", "2a", 0, 0, 0], ["Ca", "4i", 0.3199, 0, 0.3569], ["Ag", "4i", 0.409, 0, 0.738], ["In", "4i", 0.0228, 0, 0.3591], ["In", "4i", 0.2619, 0, 0.9189]], "relaxed_in": "r²SCAN", "before_relaxation": {"source": "a calculated one from the Alexandria database", "space_group": "C2/m", "cell": {"a": 11.318, "b": 4.892, "c": 9.361, "beta": 115.77}, "sites": [["Ca", "2a", 0, 0, 0], ["Ca", "4i", 0.3205, 0, 0.355], ["Ag", "4i", 0.4099, 0, 0.7381], ["In", "4i", 0.0249, 0, 0.361], ["In", "4i", 0.2658, 0, 0.9222]]}}, "notes_on_the_results": {"notes": ["The relaxed crystal is itself among the listed phases, one from Alexandria.", "No moments survive from a start with parallel spins."]}, "run_times": {"relaxation_and_ground_state": ["The learned potential PET-MAD, first guess at the structure, which DFT may not use (9 atoms): 14 s on 4 vCPUs (AMD EPYC).", "r²SCAN single point, 2 runs (9 atoms): 10 s (144 k-points, light settings) and 17 s (50 k-points, spin-polarised) on 4 vCPUs (AMD EPYC).", "r²SCAN single point, 2 runs (9 atoms): 8 s (144 k-points, spin-polarised, light settings) and 14 s (400 k-points) on 16 vCPUs (AMD EPYC).", "r²SCAN relaxation (9 atoms, 192 k-points, 5 steps): 13 s on 16 vCPUs (AMD EPYC).", "r²SCAN single point with band energies (9 atoms, 192 k-points, bands at 298 k-points): 11 s on 16 vCPUs (AMD EPYC).", "Together these used 15 vCPU-minutes."]}}